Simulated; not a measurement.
{"formula": "RuIn3", "space_group": "P4_2/mnm", "property": "relaxed structure and ground state", "method": {"name": "MS2", "program": "VASP 6.6.1", "in_general": "The crystal is relaxed with density functional theory in VASP, a plane-wave PAW code, using MS2, a meta-GGA functional, with spin. DFT starts from a learned potential's guess (PET-MAD or PET-OMat) where that lies near the starting structure, and from the starting structure too where the guess goes far. A few collinear magnetic orders are tried wherever a moment survives, and the relaxation keeps the starting symmetry unless such an order lowers it. All this is at 0 K, for perfectly ordered crystals, without zero-point energy, spin–orbit coupling, a Hubbard U or long-range dispersion forces. VASP gives the energies, forces and stresses, and our own optimiser moves the atoms and the cell, with the stress corrected for the finite cutoff. In our tests, runs on one structure settled in states up to 0.17 eV per atom apart, and volumes were up to 8% too small."}, "values": {"volume_Å3_per_atom": 22.06, "density_g_per_cm3": 8.38, "formation_energy_eV_per_atom": -0.182, "band_gap_eV": 0.2, "least_direct_gap_eV": 0.7, "magnetic_order": "none"}, "structure": {"cell": {"a": 6.989, "c": 7.226}, "sites": [["Ru", "4f", 0.1531, 0.1531, 0], ["In", "4c", 0, 0.5, 0], ["In", "8j", 0.3437, 0.3437, 0.2621]], "relaxed_in": "MS2", "starting_structure": "a calculated one from the Materials Project", "before_relaxation": {"space_group": "P4_2/mnm", "cell": {"a": 7.029, "c": 7.314}, "sites": [["Ru", "4f", 0.1559, 0.1559, 0], ["In", "4c", 0, 0.5, 0], ["In", "8j", 0.3447, 0.3447, 0.2635]]}}, "notes_on_the_results": {"notes": ["Relaxed RuIn₃: space group P4_2/mnm, 16 atoms in the primitive cell, 22.06 Å³ per atom, 8.38 g/cm³", "Neighbours: Ru has 8 In (2 at 2.65, 2 at 2.67 and 4 at 2.76 Å) and 1 Ru at 3.03 Å. In1 has 2 Ru at 2.65 Å (180° apart) and 8 In (4 at 3.15 and 4 at 3.25 Å). In2 has 3 Ru (1 at 2.67 and 2 at 2.76 Å) and 6 In at 3.09 to 3.44 Å.", "Formation energy: −0.182 eV per atom, from hcp Ru (space group P6_3/mmc) and tetragonal In (space group I4/mmm).", "Magnetism: no moments survive from a start with parallel spins.", "Band gap (MS2): 0.20 eV, indirect, from a point near k = (0.46, 0.46, 0.5) to a point near k = (0, 0, 0.4). The least direct gap is 0.70 eV, at a point near k = (0.38, 0.38, 0). Here k is in the reciprocal axes of the conventional cell."]}, "run_times": {"this_calculation": ["VASP, MS2 single point, 3 runs (16 atoms): from 7.3 min (54 k-points) to 15 min (3×3×3 k-mesh, spin-polarised, light settings) on 4 vCPUs (AMD EPYC), summing to 33 min.", "The learned potential PET-OMat, finite-difference Hessian to precondition DFT's relaxation (16 atoms): 11 s on 4 vCPUs (AMD EPYC).", "VASP, MS2 relaxation (16 atoms, 36 k-points, 4 steps): 13 min on 16 vCPUs (AMD EPYC).", "VASP, MS2 single point with band energies (16 atoms, 54 k-points, bands at 107 k-points): 28 min on 16 vCPUs (AMD EPYC).", "Together these used 13 vCPU-hours."]}}